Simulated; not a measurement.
{"formula": "RbHoS2", "space_group": "R-3m", "property": "phonon spectrum", "method": {"name": "harmonic phonons by finite displacements in r²SCAN+rVV10", "program": "Our DFT code for the forces and phonopy 4.13 for the interpolation, with our own scripts for the force constants and sums", "known_error": "In our tests of r²SCAN on insulators without moments, the highest optical frequency at Γ, without any longitudinal shift, was typically 1.3% from the measured one (91 crystals) and the entropy at 298 K 1.2% (62), with nine in ten within about 6 and 4%, but one soft polar mode was 30% too low."}, "notes": ["The force constants are from frozen waves at 8 distinct wavevectors, on a superlattice that is at least 16 Å across.", "The LO–TO splitting is from Born charges and ε∞ found by perturbation theory in our DFT code with r²SCAN.", "The optical frequencies at Γ are without the shift of the longitudinal modes.", "The sums over the modes are given whether or not the crystal survives to each temperature, and leave out anharmonicity and thermal expansion.", "The sums also lack the part of the 4f electrons that are held in the core.", "An instability between the calculated wavevectors could be missed, as could a weak one to a uniform strain.", "The Debye temperature is that of a Debye spectrum with the same mean frequency, and can lie far from the usual one, which rests on the sound waves.", "The dispersion's lines are in the reciprocal axes of the conventional cell, and run from Γ up to the wave that doubles the primitive cell. A point with * is interpolated, which is least sure for the lowest branches, and can make a real mode imaginary. At ζ = 0 the longitudinal modes have their shift for that direction.", "Wavevectors q are in the reciprocal axes of the conventional cell.", "Our tests of these vibrations against measurement had no crystal with a partly filled 4f shell in the core.", "The remaining notes are on the crystal's structure and ground state.", "Ho is calculated as trivalent, with its 4f electrons held in the core, so their moment and levels are left out. Its PAW file is pslibrary's, regenerated with an added f projector that was set by agreement with VASP.", "The gap in r²SCAN+rVV10 is usually too narrow, but the 4f levels that are left out, above all Pr's and Tb's, can really lie inside a wide gap, and make the real one narrower still."], "values": {"has_imaginary_modes": false, "highest_frequency_cm-1": 298, "optical_frequencies_at_gamma_cm-1": [75, 75, 127, 180, 180, 219, 219, 244, 283], "highest_longitudinal_frequency_at_gamma_cm-1": 298, "frequencies_at_zone_boundary_cm-1": {"q = (0, 0, 3/2)": [41, 41, 64, 64, 73, 114, 180, 180, 220, 220, 289, 294], "q = (0, 1/2, 1)": [66, 71, 84, 91, 97, 146, 206, 214, 221, 225, 247, 283], "q = (1/2, 0, 1/2)": [70, 82, 83, 93, 95, 139, 205, 214, 225, 229, 247, 281]}, "dispersion_cm-1": {"(ζ, 0, 0)": {"ζ = 0": [0, 0, 0, 75, 75, 127, 180, 219, 219, 244, 283, 293], "ζ = 3/8*": [68, 77, 78, 91, 100, 129, 201, 215, 217, 240, 249, 284], "ζ = 3/4": [49, 51, 78, 81, 101, 121, 194, 211, 217, 244, 260, 282], "ζ = 9/8*": [44, 49, 66, 68, 77, 116, 184, 215, 219, 220, 280, 289], "ζ = 3/2": [66, 71, 84, 91, 97, 146, 206, 214, 221, 225, 247, 283]}, "(ζ, ζ, 0)": {"ζ = 0": [0, 0, 0, 75, 75, 127, 180, 219, 219, 244, 283, 293], "ζ = 1/6*": [54, 71, 81, 84, 109, 111, 200, 210, 221, 245, 256, 284], "ζ = 1/4": [70, 84, 86, 91, 106, 131, 211, 213, 226, 240, 245, 276], "ζ = 1/3*": [82, 83, 83, 93, 124, 124, 216, 217, 219, 244, 245, 273], "ζ = 1/2": [66, 71, 84, 91, 97, 146, 206, 214, 221, 225, 247, 283]}, "(0, 0, ζ)": {"ζ = 0": [0, 0, 0, 75, 75, 141, 180, 180, 219, 219, 283, 298], "ζ = 3/8*": [14, 14, 23, 74, 74, 138, 180, 180, 219, 219, 283, 298], "ζ = 3/4*": [26, 26, 45, 71, 71, 130, 180, 180, 220, 220, 285, 297], "ζ = 9/8*": [36, 36, 64, 67, 67, 120, 180, 180, 220, 220, 288, 295], "ζ = 3/2": [41, 41, 64, 64, 73, 114, 180, 180, 220, 220, 289, 294]}}, "density_of_states": {"bin_width_cm-1": 20, "percent_of_modes": [0, 1, 4, 15, 17, 7, 5, 1, 0, 3, 19, 9, 9, 4, 6]}, "mean_frequency_cm-1": 161, "mean_frequency_by_element_cm-1": {"Rb": 86, "Ho": 107, "S": 225}, "debye_temperature_of_the_mean_frequency_K": 309, "widest_gap_cm-1": 34, "branch_groups": [{"branches": 6, "range_cm-1": [0, 146], "kinetic_energy_percent": {"Rb": 49, "Ho": 44}}, {"branches": 6, "range_cm-1": [180, 298], "kinetic_energy_percent": {"S": 93}}], "zero_point_energy_meV_per_atom": 29.9, "vibrational_free_energy_meV_per_atom": {"50 K": 29, "100 K": 25, "200 K": 4, "298 K": -28, "600 K": -169, "1000 K": -414}, "vibrational_entropy_J_per_K_mol_atoms": {"50 K": 4.6, "100 K": 13.0, "200 K": 26.5, "298 K": 35.6, "600 K": 52.4, "1000 K": 65.1}, "isochoric_heat_capacity_J_per_K_mol_atoms": {"50 K": 8.4, "100 K": 16.1, "200 K": 21.9, "298 K": 23.5, "600 K": 24.6, "1000 K": 24.8}, "isochoric_specific_heat_at_298_K_J_per_g_K": 0.299, "mean_on_site_force_constant_N_per_m": {"Rb": 41, "Ho": 137, "S": 100}, "rms_displacement_along_one_axis_at_298_K_Å": {"Rb": 0.12, "Ho": 0.084, "S": 0.09}, "rms_displacement_along_one_axis_at_0_K_Å": {"Rb": 0.05, "Ho": 0.034, "S": 0.051}, "rms_displacement_by_axis_at_298_K_Å": {"Rb": {"c": 0.106, "perpendicular to c": 0.126}, "Ho": {"c": 0.091, "perpendicular to c": 0.081}, "S": {"c": 0.091, "perpendicular to c": 0.09}}}, "structure": {"cell": {"a": 4.016, "c": 22.819}, "sites": [["Rb", "3a", 0, 0, 0], ["Ho", "3b", 0, 0, 0.5], ["S", "6c", 0, 0, 0.231]], "relaxed_in": "r²SCAN+rVV10", "starting_structure": "a measured one from the Crystallography Open Database"}, "ground_state": {"method": "r²SCAN+rVV10", "program": "our DFT code", "energy_above_hull_meV_per_atom": 0, "magnetic_order_without_4f_moments": "none"}, "notes_on_the_results": {"notes": ["The zone's boundary is listed only where a wave doubles the cell. The softest mode there has 80% of its kinetic energy on Ho and 20% on S, and moves the atoms mostly perpendicular to c. Ho moves furthest."]}, "run_times": {"this_property": ["Our DFT code, r²SCAN+rVV10 single point, 7 runs (4 atoms, 256 k-points): 11 to 19 s each on 4 vCPUs (AMD EPYC), summing to 1.9 min.", "Our DFT code, r²SCAN+rVV10 single point, 27 runs: from 7 s (8 atoms, 128 k-points) to 24 s (16 atoms, 64 k-points) on 16 vCPUs (AMD EPYC), summing to 6.5 min.", "Our DFT code, r²SCAN DFPT permittivity and Born charges with their ground state (4 atoms, 100 k-points, 240-point k-mesh for the field's response in a reduced basis, 1,400-point k-mesh for the sum of the electric susceptibility): 2.2 min on 4 vCPUs (AMD EPYC).", "phonopy, phonon spectrum and thermal properties from given force constants (4 atoms): 2 s on 4 vCPUs (Intel Xeon).", "phonopy, phonon density of states from given force constants (4 atoms): 2 s on 4 vCPUs (Intel Xeon).", "phonopy, phonon dispersion from given force constants (4 atoms): 1 s on 4 vCPUs (Intel Xeon).", "Together these used 2.0 vCPU-hours."]}}